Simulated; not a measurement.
{"formula": "RuI2Cl", "space_group": "Amm2", "property": "plasma frequency and Fermi velocity", "method": {"name": "r²SCAN+rVV10", "program": "The DFT code and BoltzTraP2 26.3.1", "known_error": "In our tests on 28 metals, its plasma frequencies missed the measured ones by 13% in the median and were mostly too high, most of all in the magnets Fe and FeSn, at 1.7 and 2.6 times the measured."}, "notes": ["BoltzTraP2 interpolated the bands from 372 irreducible k-points. The sums over the Fermi surface are at 300 K, without spin–orbit coupling. The plasma frequency is Drude's, unscreened. All electrons are taken to have one mean free path λ, which isn't calculated. Correlations that make electrons heavier are left out."], "caution": "Some of these results are doubtful; see the notes after them.", "values": {"plasma_frequency_eV": 0.26, "rms_fermi_velocity_1e5_m_per_s": 1.12, "resistivity_times_mean_free_path_1e-16_ohm_m2": 976, "lowest_plasma_frequency_eV": 0.25, "highest_plasma_frequency_eV": 0.29, "resistivity_times_mean_free_path_along_best_axis_1e-16_ohm_m2": 833, "resistivity_times_mean_free_path_along_worst_axis_1e-16_ohm_m2": null}, "structure": {"cell": {"a": 6.002, "b": 11.639, "c": 6.878}, "sites": [["Ru", "4c", 0.2788, 0, 0], ["I", "2a", 0, 0, 0.3117], ["I", "2b", 0.5, 0, 0.6669], ["I", "4d", 0, 0.1583, 0.8526], ["Cl", "4e", 0.5, 0.1463, 0.1429]], "relaxed_in": "r²SCAN+rVV10", "starting_structure": "a calculated one from the Open Quantum Materials Database"}, "ground_state": {"method": "r²SCAN+rVV10", "program": "dft", "energy_above_hull_meV_per_atom": 17, "magnetic_order": "none"}, "notes_on_the_results": {"notes": ["The plasma frequency is 0.29 eV along c, 0.25 along a and 0.25 along b, with a root mean square of 0.26. On their own k-mesh, these sums have 0.062 states per eV and atom at the Fermi level.", "The resistivity times λ is 833 × 10⁻¹⁶ Ω m² along c, 970 along b and 1200 along a, with a harmonic mean of 976. A product of over 999 isn't given as a value, since it is only rough, and the k-mesh's noise can make it far too low.", "In this method it has few carriers, whose number rests on a slight overlap of the bands, so these figures are only rough.", "The remaining notes are on the crystal's structure and ground state.", "The ground state's bands, in r²SCAN+rVV10, touch or overlap only slightly, and that functional can close a real gap.", "Spin–orbit coupling takes the ground state's density of states at the Fermi level from 0.11 to 0.06 per eV per atom."]}, "run_times": {"this_property": ["r²SCAN+rVV10 single point with band energies, 5 runs (8 atoms, 192 k-points): from 14 s (bands at 320 k-points) to 33 s (bands at 372 k-points) on 16 vCPUs, summing to 1.9 min.", "BoltzTraP2, band interpolation and Boltzmann transport, 3 runs (8 atoms, 4 bands): from 2 s (60 irreducible k-points) to 2 s (372 irreducible k-points) on 4 vCPUs (AMD EPYC), summing to 6 s.", "Together these used 31 vCPU-minutes."]}}